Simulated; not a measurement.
{"stack_from_the_bottom_up": "Cu(111) | NiAl(110), in a second orientation", "subject": "The electrical resistance and the adhesion of a clean, sharp join of two conductors, as at the floor of a via in a chip's wiring.", "series": ["Sharp joins of Cu and NiAl (what changes is their faces or their orientation, and with those the strains of the match)"], "method": {"structure": "Plane-wave PAW r²SCAN in our DFT code, at 0 K, with a smooth cutoff centred on 480 eV and no spin–orbit coupling. The slab has 160 atoms and 91 Å², with vacuum beyond it and a dipole correction. Its crystals share one plane lattice, at which each bulk was relaxed along the normal. Each lead's outer planes keep that bulk's spacing, and the upper ones move as one block. The rest was relaxed with 10 k-points in the plane and 0.2 eV of Gaussian smearing, without spin.", "search": "The learned potentials PET-MAD-XS and PET-MAD proposed forms, in 360 relaxations and short anneals. Those varied each crystal's translation and twin, and the number of each lead's atoms at its face (by whole formula units), which come from or go to its bulk. 2 of 2 independent searches ended within 0.01 J/m² of PET-MAD's lowest. r²SCAN relaxed 7 forms, and the lowest that kept both leads' crystals whole is given. The faces, their terminations and orientation, and the repeat were chosen, and not searched. The interfaces were kept sharp, so mixing and reaction weren't tried.", "resistance": "Landauer transmission at zero bias between two semi-infinite perfect crystals, from plane-wave PAW DFT in our DFT code, in r²SCAN, PBEsol and LAK (the meta-GGA of Lebeda, Aschebrock and Kümmel), all on one structure. The junction's potential comes from a slab of 320 atoms, with about 15 Å or more of each crystal, k-points that span 38 Å or more, a Gaussian smearing of 0.1 eV and no search for lower electronic states. Each crystal's potential comes from a bulk run of its own. The plane waves fade out smoothly around 480 eV in r²SCAN, 360 eV in PBEsol and 570 eV in LAK. The conductance per area, G, is averaged over the electrons' energies at 300 K, with the atoms at rest, and is summed over 58 inequivalent k-points in r²SCAN, on a fixed mesh of 14×8. With G₁ and G₂ the perfect crystals' ballistic conductances, the specific resistance is 1/G − (1/G₁ + 1/G₂)/2, a formula that takes the arriving electrons' directions to be randomised. 1 fΩ m² is 10⁻¹⁵ Ω m².", "adhesion": "The work of adhesion parts two materials. A bare lead is left with a perfect, pure face, for which any atoms come from or go to its bulk. Each half keeps the stack's plane lattice, and was shaken and relaxed by r²SCAN, with no search for reconstructions. The energies are single points with 22 k-points and 0.15 eV of smearing, extrapolated to none, each with a search for lower electronic states, which tries other magnetic orders in r²SCAN only. PBEsol and RPBE use r²SCAN's structures, scaled evenly to their own mean volume of the two leads."}, "checks_and_errors": {"resistance": "This method missed its lab check. On sharp joins of 27 pairs of elemental metals, the main method differed from the resistances measured in cold, mostly sputtered multilayers by a factor of 1.8 on average, with 16 too high, and several off by over threefold. A magnet counted by a quarter of the sum of its two spins' resistances. Without the 4 pairs that mix most in those samples the mean factor was 1.6. Where two pairs' measurements differ by over 75%, it ordered them rightly 83% of the time. Through a layer of h-BN it was many orders of magnitude under the one measurement, whose transferred sheet may not have been in clean contact. We found no usable measurement for a conducting liner, a residue or a compound's join. As a second code, SIESTA with TBtrans repeated 88 of our smaller junctions in PBEsol, on the same structures and by the same formula. Of those, 53 had a liner or residue, and 81 were drawn at random. It gave no result on 2 more. It hadn't finished 2 more. Our DFT code's whole resistance differed from SIESTA's by a median 1.9%, and by at most 17%.", "adhesion": "Works of adhesion missed our lab check, on 12 similar pairs, nearly all with Cu. Clean cells at 0 K differed from the measurements, most of which were made hot, by 99% of their size on average (10 too high).", "our_tests_of_these_stacks": "In 12 stacks, longer leads with refined k-points moved the resistance by under 4%, but by 9% through graphene. In eight, denser k-points moved the work by under 1%. Relaxing 4 Å more of each lead moved the work by up to 3%, and the resistance by up to 4% in six joins and by 5, 9 and 21% through three crystalline films. In 12 joins drawn at random, a search of twice the effort from another seed found a form over 0.01 J/m² lower once, by 0.02 J/m². Another orientation can change both values far more. ", "limits": "A real join is often rough, mixed or contaminated. A small repeat has no widely spaced misfit dislocations, and fixes the crystals' orientation and strain."}, "layers_in_r²SCAN": {"lower Cu": {"crystal": "fcc", "surface_cells": 16, "principal_strains_in_the_plane_percent": [2.6, -0.2], "strain_along_the_normal_percent": -0.9}, "upper NiAl": {"crystal": "CsCl type", "surface_cells": 8, "principal_strains_in_the_plane_percent": [0.2, -2.5], "strain_along_the_normal_percent": 0.7, "least_angle_between_its_closest_rows_and_those_of_the_crystal_below_deg": 10}, "atoms_added_to_the_lower_and_the_upper_lead's_perfect_face": [0, 0]}, "resistance": {"by_method": {"r²SCAN": {"specific_resistance_fOhm_m2": 0.405, "conductance_per_fOhm_m2": 0.75, "perfect_crystal's_ballistic_conductance_per_fOhm_m2": {"lower Cu": 1.11, "upper NiAl": 1.04}, "percent_of_channels_reflected": {"lower Cu": 32.6, "upper NiAl": 28.2}, "percent_that_must_reflect_for_want_of_a_channel_at_the_same_wavevector_of_this_cell": {"lower Cu": 8.0, "upper NiAl": 2.0}, "change_in_the_resistance_on_every_other_k_point_percent": -0.3}, "PBEsol": {"specific_resistance_fOhm_m2": 0.397, "conductance_per_fOhm_m2": 0.7559, "perfect_crystal's_ballistic_conductance_per_fOhm_m2": {"lower Cu": 1.11, "upper NiAl": 1.05}, "percent_of_channels_reflected": {"lower Cu": 32.0, "upper NiAl": 28.0}, "percent_that_must_reflect_for_want_of_a_channel_at_the_same_wavevector_of_this_cell": {"lower Cu": 8.0, "upper NiAl": 2.0}, "change_in_the_resistance_on_every_other_k_point_percent": -0.1}, "LAK": {"specific_resistance_fOhm_m2": 0.417, "conductance_per_fOhm_m2": 0.7419, "perfect_crystal's_ballistic_conductance_per_fOhm_m2": {"lower Cu": 1.11, "upper NiAl": 1.04}, "percent_of_channels_reflected": {"lower Cu": 33.3, "upper NiAl": 28.6}, "percent_that_must_reflect_for_want_of_a_channel_at_the_same_wavevector_of_this_cell": {"lower Cu": 8.0, "upper NiAl": 2.0}, "change_in_the_resistance_on_every_other_k_point_percent": -0.5}}, "range_across_methods_as_percent_of_their_mean": 5.1, "what_it_adds_to_a_via_of_10_by_10_nm_in_r²SCAN_ohm": 4.05, "specific_resistance_if_the_join_scattered_every_electron_at_random_from_r²SCAN's_leads_fOhm_m2": 0.928}, "adhesion": {"lower Cu | upper NiAl": {"work_of_adhesion_J_m2": {"r²SCAN": 2.75, "PBEsol": 2.9, "RPBE": 2.09}, "work_functions_of_the_parted_faces_in_r²SCAN_eV": {"lower half": 4.79, "upper half": 4.83}}}, "bonds_and_charges_in_r²SCAN": {"lower Cu | upper NiAl": {"spacing_of_the_two_first_layers_A": 2.17, "their_ranges_of_heights_A": [0.25, 0.19], "pairs_of_the_two_materials": {"Cu-Al": {"shortest_A": 2.37, "within_3.04_A": {"per_nm2": 25.4, "mean_A": 2.63}}, "Cu-Ni": {"shortest_A": 2.36, "within_3.14_A": {"per_nm2": 26.5, "mean_A": 2.69}}}, "atoms_at_the_interface": {"lower Cu": {"Cu": {"atoms": 16, "mean_bader_charge_e": -0.17}}, "upper NiAl": {"Ni": {"atoms": 8, "mean_bader_charge_e": -1.6}, "Al": {"atoms": 8, "mean_bader_charge_e": 1.87}}}}, "the leads' deeper relaxed planes": {"lower Cu": {"Cu": {"atoms": 32, "mean_bader_charge_e": 0.0}}, "upper NiAl": {"Ni": {"atoms": 16, "mean_bader_charge_e": -1.96}, "Al": {"atoms": 16, "mean_bader_charge_e": 2.0}}}, "net_bader_charge_e_per_nm2": {"lower Cu": -3.0, "upper NiAl": 3.0}}, "structure": {"about": "The relaxed slab. Its first 32 atoms and its next 32 are perfect crystal, which the lower and the upper lead continue.", "cell_A": [[6.8521, 0.0, 0.0], [-2.1248, 13.2344, 0.0], [0.0, 0.0, 32.0]], "atoms_A": [["Cu", 4.696, 5.528, 8.546], ["Cu", 5.154, 8.009, 8.546], ["Cu", -1.24, 10.491, 8.546], ["Cu", -0.782, 12.972, 8.546], ["Cu", 1.801, 2.219, 8.546], ["Cu", 2.259, 4.701, 8.546], ["Cu", 2.717, 7.182, 8.546], ["Cu", 3.175, 9.664, 8.546], ["Cu", 3.633, 12.145, 8.546], ["Cu", 6.216, 1.392, 8.546], ["Cu", -0.178, 3.873, 8.546], ["Cu", 0.28, 6.355, 8.546], ["Cu", 0.739, 8.836, 8.546], ["Cu", 1.197, 11.318, 8.546], ["Cu", 3.78, 0.565, 8.546], ["Cu", 4.238, 3.046, 8.546], ["Cu", 4.157, 6.91, 6.5], ["Cu", 4.615, 9.391, 6.5], ["Cu", -1.779, 11.873, 6.5], ["Cu", 0.804, 1.12, 6.5], ["Cu", 1.262, 3.601, 6.5], ["Cu", 1.72, 6.083, 6.5], ["Cu", 2.178, 8.564, 6.5], ["Cu", 2.636, 11.045, 6.5], ["Cu", 5.219, 0.293, 6.5], ["Cu", 5.677, 2.774, 6.5], ["Cu", -0.717, 5.255, 6.5], ["Cu", -0.259, 7.737, 6.5], ["Cu", 0.2, 10.218, 6.5], ["Cu", 0.658, 12.7, 6.5], ["Cu", 3.241, 1.947, 6.5], ["Cu", 3.699, 4.428, 6.5], ["Ni", -0.82, 7.088, 22.935], ["Ni", 3.788, 10.396, 22.935], ["Ni", 3.668, 0.47, 22.935], ["Ni", 1.424, 3.779, 22.935], ["Ni", 1.484, 8.742, 22.935], ["Ni", -0.76, 12.051, 22.935], ["Ni", 5.972, 2.125, 22.935], ["Ni", 3.728, 5.433, 22.935], ["Al", -0.79, 9.569, 22.935], ["Al", 3.818, 12.878, 22.935], ["Al", 3.698, 2.952, 22.935], ["Al", 1.454, 6.261, 22.935], ["Al", 1.514, 11.223, 22.935], ["Al", 1.394, 1.298, 22.935], ["Al", 6.002, 4.606, 22.935], ["Al", 3.758, 7.915, 22.935], ["Ni", 4.91, 8.742, 24.973], ["Ni", 2.666, 12.051, 24.973], ["Ni", 2.546, 2.125, 24.973], ["Ni", 0.302, 5.433, 24.973], ["Ni", 0.362, 10.396, 24.973], ["Ni", 0.242, 0.47, 24.973], ["Ni", 4.85, 3.779, 24.973], ["Ni", 2.606, 7.088, 24.973], ["Al", 4.94, 11.223, 24.973], ["Al", 4.82, 1.298, 24.973], ["Al", 2.576, 4.606, 24.973], ["Al", 0.332, 7.915, 24.973], ["Al", 0.392, 12.878, 24.973], ["Al", 0.272, 2.952, 24.973], ["Al", 4.88, 6.261, 24.973], ["Al", 2.636, 9.569, 24.973], ["Cu", 6.212, 1.458, 14.704], ["Cu", -0.203, 3.954, 14.697], ["Cu", 0.464, 6.411, 14.684], ["Cu", 1.028, 8.882, 14.704], ["Cu", 1.376, 11.314, 14.79], ["Cu", 3.77, 0.539, 14.753], ["Cu", 4.12, 2.987, 14.768], ["Cu", 4.71, 5.402, 14.627], ["Cu", 5.366, 7.905, 14.681], ["Cu", -1.004, 10.38, 14.672], ["Cu", -0.753, 12.928, 14.668], ["Cu", 1.716, 2.196, 14.676], ["Cu", 2.229, 4.702, 14.544], ["Cu", 2.944, 7.2, 14.633], ["Cu", 3.483, 9.702, 14.639], ["Cu", 3.752, 12.224, 14.703], ["Cu", 5.7, 2.784, 12.67], ["Cu", -0.602, 5.278, 12.625], ["Cu", -0.096, 7.75, 12.628], ["Cu", 0.361, 10.216, 12.633], ["Cu", 0.735, 12.673, 12.665], ["Cu", 3.266, 1.919, 12.664], ["Cu", 3.76, 4.393, 12.597], ["Cu", 4.303, 6.882, 12.6], ["Cu", 4.783, 9.354, 12.6], ["Cu", -1.689, 11.825, 12.642], ["Cu", 0.827, 1.086, 12.629], ["Cu", 1.284, 3.57, 12.602], ["Cu", 1.841, 6.106, 12.581], ["Cu", 2.341, 8.575, 12.613], ["Cu", 2.753, 11.05, 12.658], ["Cu", 5.263, 0.298, 12.655], ["Cu", 5.24, 4.148, 10.591], ["Cu", 5.718, 6.634, 10.571], ["Cu", -0.674, 9.113, 10.576], ["Cu", -0.248, 11.587, 10.591], ["Cu", 2.317, 0.827, 10.599], ["Cu", 2.782, 3.304, 10.583], ["Cu", 3.271, 5.794, 10.565], ["Cu", 3.734, 8.273, 10.573], ["Cu", 4.172, 10.753, 10.584], ["Cu", 6.728, -0.008, 10.593], ["Cu", 0.33, 2.477, 10.583], ["Cu", 0.826, 4.972, 10.575], ["Cu", 1.296, 7.463, 10.568], ["Cu", 1.753, 9.941, 10.582], ["Cu", 2.179, 12.414, 10.599], ["Cu", 4.752, 1.665, 10.6], ["Ni", 2.652, 2.085, 16.897], ["Ni", 0.343, 5.371, 16.882], ["Ni", 4.796, 8.812, 16.861], ["Ni", 2.643, 12.086, 16.891], ["Ni", 4.986, 3.867, 16.864], ["Ni", 2.519, 7.062, 16.953], ["Ni", 0.267, 10.348, 16.87], ["Ni", 0.279, 0.457, 16.84], ["Al", 2.672, 4.576, 16.864], ["Al", 0.238, 7.885, 16.807], ["Al", 4.88, 11.248, 16.761], ["Al", 4.889, 1.337, 16.825], ["Al", 4.868, 6.34, 16.828], ["Al", 2.506, 9.568, 16.822], ["Al", 0.414, 12.845, 16.815], ["Al", 0.371, 2.901, 16.807], ["Ni", 1.462, 3.754, 18.86], ["Ni", -0.843, 7.096, 18.873], ["Ni", 3.749, 10.409, 18.831], ["Ni", 3.693, 0.473, 18.856], ["Ni", 3.748, 5.453, 18.876], ["Ni", 1.428, 8.725, 18.866], ["Ni", -0.778, 12.04, 18.827], ["Ni", 6.021, 2.13, 18.854], ["Al", 1.435, 6.237, 18.894], ["Al", -0.838, 9.568, 18.862], ["Al", 3.827, 12.886, 18.852], ["Al", 3.755, 2.963, 18.859], ["Al", 3.724, 7.932, 18.868], ["Al", 1.482, 11.215, 18.852], ["Al", 1.426, 1.28, 18.852], ["Al", 6.033, 4.613, 18.885], ["Ni", 0.304, 5.43, 20.929], ["Ni", 4.896, 8.743, 20.909], ["Ni", 2.661, 12.051, 20.885], ["Ni", 2.56, 2.124, 20.892], ["Ni", 2.599, 7.091, 20.913], ["Ni", 0.348, 10.395, 20.897], ["Ni", 0.25, 0.468, 20.896], ["Ni", 4.862, 3.78, 20.91], ["Al", 0.32, 7.916, 20.909], ["Al", 4.93, 11.224, 20.889], ["Al", 4.832, 1.298, 20.896], ["Al", 2.585, 4.604, 20.902], ["Al", 2.622, 9.573, 20.892], ["Al", 0.391, 12.874, 20.89], ["Al", 0.287, 2.948, 20.902], ["Al", 4.879, 6.263, 20.91]]}, "run_times": ["r²SCAN relaxation of a bulk crystal, in our DFT code, 2 runs (1 to 2 atoms): 4 to 6 s each on 8 vCPUs (AMD EPYC).", "r²SCAN relaxation of the bulk crystals on their common plane lattice, in our DFT code (1 atoms): 45 s on 16 vCPUs (AMD EPYC).", "search for the stack's forms with the learned potentials PET-MAD-XS and PET-MAD, 2 runs (160 atoms): 879 to 901 s each on 16 vCPUs (AMD EPYC).", "r²SCAN relaxation of the stack, in our DFT code, 7 runs (158 to 161 atoms): 117 to 508 s each on 32 vCPUs (AMD EPYC, Intel Xeon).", "r²SCAN single point of a strained bulk crystal, in our DFT code (1 atoms): 83 s on 16 vCPUs (AMD EPYC).", "r²SCAN single point, in our DFT code (160 atoms): 69 s on one H100.", "r²SCAN relaxation of one of the parted halves, in our DFT code, 2 runs (80 atoms): 72 to 184 s each on 16 vCPUs (AMD EPYC, Intel Xeon).", "r²SCAN single point, in our DFT code, 2 runs (80 atoms): 1,086 to 2,708 s each on 16 vCPUs (Intel Xeon).", "PBEsol relaxation of a bulk crystal, in our DFT code, 2 runs (1 to 2 atoms): 4 to 8 s each on 8 vCPUs (AMD EPYC).", "PBEsol single point, in our DFT code, 2 runs (80 atoms): 477 to 722 s each on 16 vCPUs (Intel Xeon, Intel Xeon 6975P-C).", "RPBE relaxation of a bulk crystal, in our DFT code, 2 runs (1 to 2 atoms): 7 to 11 s each on 8 vCPUs (AMD EPYC).", "RPBE single point, in our DFT code, 2 runs (80 atoms): 296 to 411 s each on 16 vCPUs (AMD EPYC).", "PBEsol single point, in our DFT code (160 atoms): 35 s on one H100.", "RPBE single point, in our DFT code (160 atoms): 34 s on one H100.", "r²SCAN transmission in our DFT code (320 atoms): 181 s on one H100.", "PBEsol transmission in our DFT code (320 atoms): 116 s on one H100.", "LAK transmission in our DFT code (320 atoms): 256 s on one H100."]}